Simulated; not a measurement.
{"formula": "MgRuP", "space_group": "Pnma", "property": "Mössbauer parameters", "of": {"nucleus": "99Ru"}, "method": {"name": "r²SCAN", "program": "dft", "known_error": "In our tests its isomer shifts missed 11 measured ones by 0.06 mm/s on average, of a range of 1.9."}, "notes": ["The parameters are for atoms at rest. Velocities are for the γ ray of 89.4 keV. The coupling is eQVzz, for the excited level's tabulated quadrupole moment Q of +231 mb (Stone, IAEA, INDC(NDS)-0833, 2021).", "The isomer shift is against Ru metal, from the density at the nucleus by a straight line that is fitted to the measured shifts of 11 sites. Four of those are complex ions, which we calculated in salts of our own choice. We haven't compared this nucleus's calculated couplings with measured ones."], "values": {"sites": {"Ru": {"isomer_shift_mm_per_s": -0.37, "quadrupole_coupling_mm_per_s": -0.21, "Vzz_1e21_V_per_m2": -2.73, "asymmetry": 0.62, "Vzz_axis": "at 70° to its shortest bond (to P)"}}}, "structure": {"cell": {"a": 6.493, "b": 3.885, "c": 6.942}, "sites": [["Mg", "4c", 0.0172, 0.25, 0.1666], ["Ru", "4c", 0.1523, 0.25, 0.5487], ["P", "4c", 0.2935, 0.25, 0.8683]], "relaxed_in": "r²SCAN", "starting_structure": "a calculated one from the Open Quantum Materials Database"}, "ground_state": {"method": "r²SCAN", "program": "dft", "energy_above_hull_meV_per_atom": 0, "magnetic_order": "none"}, "notes_on_the_results": {"notes": ["By Löwdin's projections, Ru's d orbitals hold 7.73 electrons, and dxy + dx²−y² − (dxz + dyz)/2 − dz² is −0.09, with z along the axis of Vzz. These counts move charge from anions to cations, so they compare only between sites with like neighbours, and to about 0.03 electron. A positive imbalance makes Vzz more positive, but uneven p orbitals, which aren't counted, often outweigh it."]}, "run_times": {"this_property": ["r²SCAN single point with electric field gradients, 2 runs (12 atoms): 8 s (540 k-points) and 11 s (1,078 k-points) on 16 vCPUs (AMD EPYC).", "r²SCAN single point (12 atoms, 540 k-points): 12 s on 16 vCPUs (AMD EPYC).", "Together these used 8.3 vCPU-minutes."]}}